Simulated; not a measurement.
{"formula": "Sr3Pd2Al2", "space_group": "Pbcm", "property": "electric field gradients and quadrupole couplings", "method": {"name": "r²SCAN", "program": "our DFT code", "known_error": "In our tests on 74 crystals, 83 quadrupole couplings of various elements lay typically 10% from the measured ones, and within 25% four times in five, though small ones can be far off."}, "notes": ["The gradients are for atoms at rest. Vzz is the tensor's principal value of largest size. A coupling is the size of eQVzz/h, for the isotope's tabulated quadrupole moment Q (Stone, IAEA, INDC(NDS)-0833, 2021). A site's number counts its element's sites in the structure's order.", "The gradient at Pd is what is left of large parts that cancel. In our repeats of gradients over 0.3 × 10²¹ V/m² that passed our other checks, our DFT code's and VASP's sizes differed by over a quarter at 3 of 36 sites of Pd and 12 of 55 of Pt."], "caution": "Some of these results are doubtful; see the notes after them.", "structure": {"cell": {"a": 6.238, "b": 8.388, "c": 14.19}, "sites": [["Sr", "4d", 0.1454, 0.232, 0.25], ["Sr", "8e", 0.3581, 0.6069, 0.5976], ["Pd", "8e", 0.1263, 0.5273, 0.09], ["Al", "4c", 0.1046, 0.25, 0], ["Al", "4d", 0.3229, 0.5835, 0.25]], "relaxed_in": "r²SCAN", "starting_structure": "a calculated one from the Alexandria database"}, "values": {"sites": {"Sr1": {"Vzz_1e21_V_per_m2": 5.01, "asymmetry": 0.45, "isotope": "87Sr", "quadrupole_coupling_size_MHz": 37.0, "highest_NQR_line_MHz": 6.06}, "Sr2": {"Vzz_1e21_V_per_m2": -7.14, "asymmetry": 1.0, "isotope": "87Sr", "quadrupole_coupling_size_MHz": 52.6, "highest_NQR_line_MHz": 8.02}, "Pd": {"Vzz_1e21_V_per_m2": 10.5, "asymmetry": 0.81, "isotope": "105Pd", "quadrupole_coupling_size_MHz": 167, "highest_NQR_line_MHz": 45.6}, "Al1": {"Vzz_1e21_V_per_m2": -1.53, "asymmetry": 0.06, "Vzz_axis": "along b", "isotope": "27Al", "quadrupole_coupling_size_MHz": 5.42, "highest_NQR_line_MHz": 1.63}, "Al2": {"Vzz_1e21_V_per_m2": 2.51, "asymmetry": 0.52, "Vzz_axis": "at 86° to its shortest bond (to Pd)", "isotope": "27Al", "quadrupole_coupling_size_MHz": 8.9, "highest_NQR_line_MHz": 2.55}}}, "ground_state": {"method": "r²SCAN", "program": "our DFT code", "energy_above_hull_meV_per_atom": 31, "magnetic_order": "none"}, "notes_on_the_results": {"notes": ["By Löwdin's projections, Al1's p orbital along the axis of Vzz holds 0.77 electrons, and the two across it 0.76 each on average; Al2's p orbital along the axis of Vzz holds 0.71 electrons, and the two across it 0.85 each on average. These counts move charge from anions to cations, so they compare only between sites with like neighbours, and to about 0.03 electron. In our tests an imbalance of under 0.2 electron followed the gradient poorly.", "At Sr1, Sr2 and Pd, a coarser mesh of k-points may change the gradient by up to a quarter, or by 0.04 × 10²¹ V/m² where it is small.", "Where the asymmetry is near 1, Vzz's sign and axis say little."]}, "run_times": {"this_property": ["Our DFT code, r²SCAN single point with electric field gradients, 2 runs (28 atoms): 19 s (105 k-points) and 40 s (140 k-points) on 16 vCPUs (Intel Xeon).", "Our DFT code, r²SCAN single point (28 atoms, 120 k-points): 46 s on 16 vCPUs (Intel Xeon).", "Together these used 28 vCPU-minutes."]}}